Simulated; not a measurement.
{"formula": "AgTi3S6", "space_group": "P-31c", "property": "optical response and colour of a metal", "method": {"name": "r²SCAN", "program": "dft", "known_error": "In our tests on 21 metals, its reflectance near 633 nm missed the measured one by 4 percentage points in the median, but by 19 to 28 in copper, TiN and AuAl₂, and in an earlier test by 38 in VN."}, "notes": ["The spectrum is that of independent particles, without local fields or spin–orbit coupling. The free electrons' damping isn't calculated, but taken as 0.1 eV. The transitions between bands are smeared by 0.1 eV, and their lifetimes, which would smooth peaks and dips, are left out.", "A reflectance is a flat surface's at normal incidence, and the colour is that of its mirror reflection in daylight. They and ε are means over polarisations. The film is free-standing and has that mean ε, and the sunlight is AM1.5G. The sphere is far smaller than the wavelength, and a value for a range is a mean over photon energy. The dip is the lowest clear local minimum from 390 to 750 nm, and its place is only rough.", "The lowest plasmon is taken as the first energy at which ε₁ rises through zero with an ε₂ under 2, or under 5 if that zero is sharp. The strongest peak of energy loss can lie far higher."], "values": {"unscreened_plasma_energy_of_free_electrons_eV": 2.24, "least_unscreened_plasma_energy_over_polarisations_eV": 1.17, "polarisation_of_plasmon_and_onset": "across c", "lowest_plasmon_eV": 0.69, "interband_onset_eV": null, "width_of_clear_window_above_plasmon_eV": 0.0, "reflectance_percent": {"450 nm": 26, "550 nm": 35, "633 nm": 32, "650 nm": 34}, "permittivity_at_633_nm": {"ε1": 4.8, "ε2": 7.4}, "dip_in_reflectance": {"wavelength_nm": 400, "reflectance_percent": 24}, "interband_ε2": {"0.5 eV": 2.3, "0.75 eV": 1.5, "1 eV": 5.8, "1.25 eV": 9.4, "1.5 eV": 11, "2 eV": 7.0, "3 eV": 4.8, "5 eV": 8.5}, "colour_CIELAB": {"L*": 64, "a*": -5, "b*": 9, "C*": 11}, "sunlight_absorbed_by_an_opaque_piece_percent": 65, "daylight_through_a_10_nm_film_percent": 46, "width_of_hyperbolic_range_eV": 0.09, "absorption_of_a_small_sphere_in_water_um2_per_um3": {"400 to 700 nm": 15, "700 to 1350 nm": 5.1}, "mean_interband_ε2_from_800_to_2500_nm": 6.0}, "structure": {"cell": {"a": 5.95, "c": 12.784}, "sites": [["Ag", "2c", "1/3", "2/3", 0.25], ["Ti", "2b", 0, 0, 0], ["Ti", "4f", "1/3", "2/3", -0.0017], ["S", "12i", 0.0032, 0.333, 0.6112]], "relaxed_in": "r²SCAN", "starting_structure": "a calculated one from the Open Quantum Materials Database"}, "ground_state": {"method": "r²SCAN", "program": "dft", "energy_above_hull_meV_per_atom": 1, "magnetic_order": "none"}, "notes_on_the_results": {"notes": ["The free electrons' plasma energy is 2.24 eV (2.6 across c and 1.2 along c). The plasmon is given for light polarised across c, where the crystal conducts best. With the transitions between bands, the lowest plasmon lies at 0.69 eV, where that polarisation's ε₁ rises through zero and ε₂, with the free electrons' part, is 3.0. With such a loss a zero counts only if its width is under a fifth of its energy, and this one's width is 0.08 eV, which depends on the assumed damping. By axis, the lowest plasmons are: 0.69 eV across c and none under 8 eV (a zero at 0.50 eV is too damped) along c.", "Up to 8 eV, the mean ε₂ of the transitions between bands has local peaks of 12 at 1.6 eV and 10 at 4.4 eV. For light polarised across c, the ε₂ of the transitions between bands is already over 1 at 0.3 eV, the lowest energy that is looked at, so no onset is given. It is over 1 at the plasmon, so no clear window, in which it would stay under 1, opens there.", "At 633 nm, depending on the polarisation, it reflects 35% across c and 28% along c, a contrast of 7 points.", "Between 0.5 and 5 eV, a small sphere of it in water absorbs with its most prominent peak at 0.65 eV, where its cross-section for each volume is 15 μm² per μm³ and ε is −3.6 + 3.2i for the polarisation that absorbs most. By 5 eV that cross-section has risen further, to 52. The sphere's plasmon needs ε₁ near −3.5 and a small ε₂.", "From 0.56 eV to 0.65 eV the crystal is hyperbolic: ε₁ is negative for one polarisation and positive for another, and in both larger in size than ε₂. The loss matters least at 0.60 eV, where ε is −8.3 + 4.1i across c and 3.4 + 1.7i along c. Its lower end is set by the positive ε₁, and just beyond it ε is 1.9 + 2.3i along c. Its upper end is set by the negative ε₁, and just beyond it ε is −2.8 + 3.1i across c."]}, "run_times": {"this_property": ["r²SCAN single point with independent-particle optics (20 atoms, 256 k-points, 143 empty bands): 29 min on 16 vCPUs (AMD EPYC)."]}}